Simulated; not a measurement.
{"formula": "FrHgF3", "space_group": "Pm-3m", "property": "refractive index and optical absorption", "method": {"name": "r²SCAN with spin–orbit coupling, by independent particles, with the shift that would give HSE06's gap without the coupling, and without excitons, local fields or phonons", "program": "dft", "known_error": "In our tests it missed 15 measured gaps of compounds of Tl, Pb or Bi by 0.4 eV on average, mostly too low, and eight refractive indices were 4% too high."}, "notes": ["Each transition is smeared by 0.1 eV, which limits how well an onset is placed.", "The onsets share the error of HSE06's gap. In our tests on 150 semiconductors to which it gave 1 to 4 eV, HSE06 missed the measured gap by 0.3 eV on average, and was up to about 1 eV too narrow in ionic ones.", "The remaining notes are on the crystal's structure and ground state.", "Nearly all the compounds of Fr from which the hull is built are copies of like elements' compounds, so a missing competing phase is likelier than usual.", "The gap of a halide in r²SCAN is typically 25 to 35% too narrow, by our tests.", "With spin–orbit coupling a gap in r²SCAN is usually too narrow, so it needn't be nearer the real one than the gap without."], "caution": "Some of these results are doubtful; see the notes after them.", "values": {"refractive_index_at_long_wavelengths": 1.73, "electronic_permittivity": 2.98, "refractive_index_at_589_nm": 1.76, "abbe_number": null, "onset_of_direct_absorption_at_1_per_μm_eV": 4.09, "onset_above_band_gap_eV": 1.84, "onset_of_direct_absorption_at_10_per_μm_eV": 5.14, "direct_absorption_at_589_nm_per_μm": 0, "efficiency_of_an_ideal_solar_cell_0.5_μm_thick_by_direct_absorption_percent": 0.0}, "structure": {"cell": {"a": 4.614}, "sites": [["Fr", "1a", 0, 0, 0], ["Hg", "1b", 0.5, 0.5, 0.5], ["F", "3c", 0, 0.5, 0.5]], "relaxed_in": "r²SCAN", "starting_structure": "a guess, made by putting other elements into another crystal's structure, with its cell estimated from like compounds, by learned potentials and a fit to DFT's volumes"}, "ground_state": {"method": "r²SCAN", "program": "dft", "energy_above_hull_meV_per_atom": 0, "magnetic_order": "none"}, "notes_on_the_results": {"notes": ["Every transition is moved up by 1.33 eV, which without the coupling would make the least direct gap 4.40 eV, as in HSE06. The coupling narrows r²SCAN's least direct gap by 0.36 eV, to 2.71 eV, which the shift makes 4.05 eV. It narrows r²SCAN's band gap by 0.11 eV, and the same change turns the 2.36 eV in HSE06 into 2.25 eV.", "Up to 11 eV, the mean ε₂, smoothed by 0.1 eV, has peaks of 3.4 at 5.9 eV, 1.7 at 6.9 eV and 0.89 at 9.6 eV.", "The index rises by 0.0244 from 656 to 486 nm, for an Abbe number of 31.0, which doesn't count, since with phonons the crystal would absorb some of that light across its indirect gap.", "Sunlight (AM1.5G) offers 9.7 mA/cm² above the band gap of 2.25 eV, of which a film 500 nm thick on a mirror, with no reflection at its front, absorbs 0.0 by direct transitions. With only the radiative loss of a perfect absorber with that gap, a film's efficiency would be 0.0%. With so indirect a gap a real film also absorbs with a phonon's help, as silicon does, and could be far more efficient.", "Without the coupling, by the same functional and shift, absorption would reach 1 per μm at 4.41 eV, which is 2.05 eV above its band gap of 2.36 eV; the index at 589 nm would be 1.74; a film's efficiency would be 0.0%."]}, "run_times": {"this_property": ["r²SCAN single point (5 atoms, 5×5×5 k-mesh): 3 s on 4 vCPUs (Intel Xeon).", "HSE06 single point (5 atoms, 128 k-points): 9 s on 16 vCPUs (Intel Xeon).", "r²SCAN+SOC single point with band energies (5 atoms, 5×5×5 k-mesh, with a search for the band edges over many further k-points): 21 s on 16 vCPUs (Intel Xeon).", "r²SCAN+SOC single point with independent-particle optics (5 atoms, 256 k-points, 55,296-point k-mesh for the optics, 40 empty bands): 17 min on 16 vCPUs (Intel Xeon).", "r²SCAN single point with independent-particle optics (5 atoms, 256 k-points, 55,296-point k-mesh for the optics, 20 empty bands): 76 s on 16 vCPUs (Intel Xeon).", "r²SCAN single point with independent-particle optics (5 atoms, 256 k-points, 20 empty bands, k·p interpolation between the k-points): 57 s on 4 vCPUs (Intel Xeon).", "Together these used 5.0 vCPU-hours."]}}